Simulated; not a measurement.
{"formula": "FeRuIr", "space_group": "Imm2", "property": "altermagnetism and spin splitting", "method": {"name": "r²SCAN", "program": "dft", "known_error": "Its classing of a given order agreed with a second analysis for all 137 antiferromagnets in our tests, so it is as sure as the calculated order and structure."}, "notes": ["The values leave out spin–orbit coupling.", "The remaining notes are on the crystal's structure and ground state.", "r²SCAN puts the magnetic metals Cr, Fe and Co too low in energy beside many of their compounds, so one that has been made can seem unstable, most of all where that element is among its competing phases.", "r²SCAN can give a metal moments that are too large, or that the real one lacks, and can choose the wrong order."], "caution": "The crystal's structure or ground state is in some doubt; see the notes after the results.", "values": {"is_altermagnet": false, "largest_spin_moment_within_a_sphere_μB": 2.92}, "structure": {"cell": {"a": 2.706, "b": 3.684, "c": 7.999}, "sites": [["Fe", "2a", 0, 0, 0], ["Ru", "2a", 0, 0, 0.3371], ["Ir", "2a", 0, 0, 0.6652]], "relaxed_in": "r²SCAN", "starting_structure": "a calculated one from the Alexandria database"}, "ground_state": {"method": "r²SCAN", "program": "dft", "energy_above_hull_meV_per_atom": 142, "magnetic_order": "antiferromagnetic"}, "notes_on_the_results": {"notes": ["In the calculated order, spins are opposed in half of the Fe–Fe pairs at 2.71 Å and in none at 3.68 Å. The real crystal's pattern can be another.", "It isn't an altermagnet, since a translation takes one spin's atoms to the other's, which makes the two spins' bands the same at every k-point. None of the orders that were searched is one.", "The remaining notes are on the crystal's structure and ground state.", "A non-collinear magnetic order, of which none was calculated, is likely to be lower.", "In its magnetic order, a distortion shifts atoms by up to 0.02 Å, which is averaged out in the structure that is given."]}}